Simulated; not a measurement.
{"step": "Cu(acac)2* → Cu(CH3C(O)CHC(CH2)O)(acac)* + H*", "covered_by": "C2H5*, 10 in the cell, or 5.5 a nm²", "abbreviations": {"acac": "acetylacetonate, C5H7O2"}, "face": "θ-CuAl₂(001)", "about": "Part of a network of reactions for the thermal atomic layer deposition of CuAl2 on itself. The slab was cut from the crystal at rev-vdW-DF2's lattice (a = 6.044, c = 4.870 Å), and is 7.1 Å thick, with its lowest 55% of atoms held and Al outermost. In rev-vdW-DF2 it had the lowest surface energy of 29 endings of 9 low-index faces that aren't polar, each in its smallest cell, at chemical potentials midway between those of the film's equilibria with its two neighbouring solids. In rev-vdW-DF2's tests of this slab with Cl, CO and an adatom, a finer k-mesh than the energies' moved an energy of adsorption by up to 0.07 eV (5.8%), a wider cell (where the site was the same) by 0.02 eV (1.8%), and more held layers by 0.10 eV (8.0%), where the percentages are of those energies' mean size. The film is taken to be this form of the crystal, though it may grow in another, or be amorphous.", "method": "Plane-wave PAW DFT in our DFT code. rev-vdW-DF2 made the structures and vibrations, from starts that learned potentials proposed, and r²SCAN+rVV10, optB88-vdW and RPBE are single points on those structures. optB88-vdW is close kin to rev-vdW-DF2, so their agreement shows little. RPBE has no dispersion, so it binds large fragments too weakly, to the slab and to each other. A star marks what is adsorbed. Energies are electronic, with no zero-point energy unless they say so. PET-MAD ran with D3 dispersion. The slab is Al80Cu30, with its lowest 60 atoms held, in a cell of 1.83 nm² by 25 Å, with a dipole correction. Its k-mesh is 2×2 shifted for structures and 3×3 for energies, which are extrapolated from a Gaussian smearing of 0.2 eV. Each energy had a search for lower electronic states. rev-vdW-DF2's also tested for a magnet, and the other methods have spin only where it found one. In a bond or a structure the slab's atoms are marked (s) and the layer's (l), and z is from the slab's highest atom under the layer alone. Atoms count as bonded within 1.22 times the sum of their covalent radii plus 0.1 Å, and hollows of different stacking aren't told apart. Wavenumbers are with the slab held still, so by the reduced mass the stretch of a bond to one of its atoms is too low, by up to about half where that atom is much the lighter. The layer is held still too, so the stretch of a heavy atom's bond to one of its light atoms can be several times too low. The layer's copies are spectators, and whatever the equation names is added to them. Every structure has that same count, which stay whole on the slab but are arranged anew, and its energy is taken against the layer alone, as its own search arranged it, which needn't be the lowest way. What is added can squeeze the spectators into the rest of a small cell, which can cost more than on a wide face at this coverage. Only a metal atom that is added, bare or in a complex, may bond to spectators, and not if one of its ligands is their like. Any other bond to one counts as another species, and so as another step. Whether such a layer would form, or last at a process's temperature, isn't tested here. Each reactant and product is at its lowest found, in a cell of its own with the whole layer. But Cu(acac)2* was sought by landing the free molecule, so a lower form may lie behind a barrier. A path may pass through such a form, and the values still count from the given one.", "the_layer_alone_in_rev-vdW-DF2": {"copies_by_their_bonds": {"C to 1 Al": 10}, "it_rebuilds_the_face": "It moves atoms of the slab by up to about 1.0 Å."}, "search": "The learned potential PET-MAD began 18 scans and 40 guesses with the bonds half made, tried tops in 112 further arrangements of the spectators, and refined the lowest. A further search put DFT's top on the clean face among the spectators. DFT tried only the lowest few paths, and a lower one may exist. Moves between sites, of the spectators too, are taken to be faster than the step.", "known_errors": ["Against 15 barriers of small molecules on Ru, Rh, Ir and NiAl, derived from measurements (three are those of functionals that match molecular beams, one of them RPBE), the mean absolute error was 0.41 eV (46% of the mean size) in rev-vdW-DF2, 0.50 (55%) in r²SCAN+rVV10, 0.35 (39%) in optB88-vdW and 0.16 (18%) in RPBE. On average rev-vdW-DF2 put the 7 from the gas 0.56 eV (77%) too low, the 5 splittings on the surface 0.29 eV (31%) too low and the 3 recombinations 0.28 eV (22%) too high. In rev-vdW-DF2, 29 differences between them of over 0.2 eV (0.87 on average) were 58% off, and 86% had the right sign. So rev-vdW-DF2 missed our pass mark (0.2 eV and 25%, with differences under 50% off and 85% right in sign). RPBE met it. Trends between faces are barely tested. No measured case had a halogen, a precursor or a large ligand, or was on Mo or a silicide.", "In all 26 whole reactions that were checked against tabulated enthalpies (of metal halides, carbonyls and RuO₄), all four methods put the way from the gaseous precursor to the film too far uphill, by a mean 1.6 to 1.9 eV a molecule (47% to 57% of the mean size). Their spread doesn't show this error, and how it's shared among the steps is unknown.", "That check is of clean faces. Among spectators only two values were checked, water's binding among O on Ru and CO's barrier to burning among O on Rh (with 0.44 of a layer, against the measured 0.5), and the mean absolute error was 0.18 eV (20% of the mean size) in rev-vdW-DF2, 0.33 (37%) in r²SCAN+rVV10, 0.18 (21%) in optB88-vdW and 0.27 (30%) in RPBE. These are too few for a pass.", "A lower arrangement may exist. A fragment that is no step's reactant has seldom had such a start.", "Of 161 random states and tops on covered faces, a search twice as long from another seed found one lower by over 0.1 eV for 29 (18%), by 1.12 eV at most, and only a higher one for 25. It found one for 1 of the 2 that had none.", "In 14 random cases with no spin in the narrower cells, VASP's r²SCAN+rVV10 gave the saddles' heights over their two ends within 0.008 eV of this program's on average (1.0% of their mean size), and 0.04 eV at worst."], "outcome": "The top is a saddle that was converged on DFT's forces, with a negative curvature along its mode. DFT relaxations from its two sides gave the structures before and after it. Those could stop at 0.05 eV/Å, so either may be a shelf and no true minimum.", "top_above_the_reactants_eV": {"covered": {"rev-vdW-DF2": 1.18, "r²SCAN+rVV10": 1.49, "optB88-vdW": 1.13, "RPBE": 1.14, "range": "0.36 eV, 29% of their mean size (0.36 eV without RPBE)"}, "clean": {"rev-vdW-DF2": 1.11, "r²SCAN+rVV10": 1.38, "optB88-vdW": 1.16, "RPBE": 0.87}}, "top_above_the_free_molecule_eV": {"covered": {"rev-vdW-DF2": 0.32, "r²SCAN+rVV10": 0.28, "optB88-vdW": -0.05, "RPBE": 5.0, "range": "5.05 eV, 358% of their mean size (0.37 eV without RPBE)", "signs": "differ"}, "clean": {"rev-vdW-DF2": -3.51, "r²SCAN+rVV10": -3.36, "optB88-vdW": -3.79, "RPBE": -1.34}}, "rise_of_the_top_from_the_clean_face_eV": {"rev-vdW-DF2": 3.83, "r²SCAN+rVV10": 3.63, "optB88-vdW": 3.74, "RPBE": 6.34, "range": "2.71 eV, 62% of their mean size (0.20 eV without RPBE)", "signs": "agree"}, "rates": {"about": "By transition-state theory, at kT/h over the highest in free energy of the top and the two sides, with no tunnelling, diffusion or count of equivalent paths. Where two fragments meet, a constant is per site, and is to be multiplied by both coverages. The adsorbate's atoms vibrate harmonically on a rigid slab, with imaginary modes and those under 50 cm⁻¹ raised to that, which understates the entropy of what is loosely bound. They leave out the layer's own vibrations and the entropy of its arrangements. The products apart have no energy here, so no rise to them is counted.", "°C": [200, 300, 400], "forward": {"rev-vdW-DF2_zero_point_change_to_the_top_eV": -0.17, "rev-vdW-DF2_prefactor_over_the_top_at_300_°C_per_s": "5.5e+12", "log10_rate_constant_per_s": {"rev-vdW-DF2": [1.9, 3.9, 5.3], "r²SCAN+rVV10": [-1.4, 1.1, 2.9], "optB88-vdW": [2.4, 4.3, 5.6], "RPBE": [2.3, 4.2, 5.5], "range": [3.8, 3.2, 2.7], "range_without_RPBE": [3.8, 3.2, 2.7]}}, "from_the_gas": {"about": "Of an ideal gas that is trapped at every collision, and then either leaves or takes this step, on 15 sites a nm². It assumes a free way to where the path begins, which may be a ready hole in the layer, so the real chance may be orders of magnitude lower.", "collisions_per_site_and_s_at_10_Pa": [5000.0, 4500.0, 4200.0], "log10_chance_per_collision_if_the_way_in_is_free": {"rev-vdW-DF2": [-12.3, -11.8, -11.5], "r²SCAN+rVV10": [-11.8, -11.4, -11.1], "optB88-vdW": [-8.3, -8.6, -8.7], "RPBE": [-62.1, -53.0, -46.5], "range": [53.8, 44.4, 37.8], "range_without_RPBE": [4.0, 3.2, 2.8]}}}, "in_rev-vdW-DF2": {"apart": {"Cu(acac)2*": "Cu to 4 Al and 1 Cu; C to 2 Al; O to 2 Al; C to 1 Al; O to 1 Al (×2)"}, "along_the_path": {"before": {"eV_against_the_top_on_the_structures_mesh": -1.05, "parting_C16–H19_Å": 1.1, "bonded": "Cu to 4 Al and 1 Cu; O to 1 Al (×4)"}, "top": {"eV_against_the_top_on_the_structures_mesh": 0.0, "parting_C16–H19_Å": 1.68, "bonded": "Cu to 4 Al and 1 Cu; O to 1 Al (×4); H to 1 Al"}, "after": {"eV_against_the_top_on_the_structures_mesh": -0.81, "parting_C16–H19_Å": 4.05, "bonded": "Cu to 4 Al and 1 Cu; O to 1 Al (×4); H to 2 Al"}}, "at_the_top": {"bonds_to_the_slab_Å": {"Cu1–Cu(s)": [2.37], "Cu1–Al(s)": [2.53, 2.53, 2.61, 2.67], "O7–Al(s)": [1.96], "O15–Al(s)": [1.86], "H19–Al(s)": [1.78], "O21–Al(s)": [1.81], "O29–Al(s)": [1.87]}, "own_bonds_Å": {"C2–C6": 1.5, "Cu1–O7": 2.12, "C6–O7": 1.31, "C6–C8": 1.39, "C8–C10": 1.4, "C10–C11": 1.5, "C10–O15": 1.29, "C16–C20": 1.39, "Cu1–O21": 2.12, "C20–O21": 1.36, "C20–C22": 1.44, "C22–C24": 1.37, "C24–C25": 1.5, "Cu1–O29": 2.14, "C24–O29": 1.35}, "bader_charge_e": -2.96, "bader_charges_e": {"Cu1": 0.01, "C2": 0.01, "C6": 0.69, "O7": -1.29, "C8": -0.01, "C10": 0.73, "C11": 0.01, "O15": -1.36, "C16": -0.05, "C20": 0.52, "O21": -1.36, "C22": -0.04, "C24": 0.55, "C25": 0.03, "O29": -1.33}, "work_function_eV": {"the_layer_alone": 4.19, "with_it": 3.58}, "wavenumbers_cm-1": "980i 87 102 123 131 137 141 151 155 162 176 183 190 195 201 209 209 219 222 254 258 262 279 287 323 376 409 444 454 505 512 517 523 589 608 638 641 669 726 795 814 895 906 920 927 937 981 999 1001 1002 1006 1012 1033 1079 1147 1188 1259 1282 1299 1340 1343 1350 1354 1360 1396 1414 1421 1424 1425 1428 1479 1487 1533 1560 2948 2950 2953 3008 3009 3010 3034 3044 3045 3069 3085 3096 3136", "to_the_nearest_spectators_Å": ["H12–H(l) 2.13", "H28–H(l) 2.14", "H19–H(l) 2.15"], "structure_Å": "Cu1 0.00 0.00 0.83; C2 -0.36 -1.12 4.08; H3 0.06 -1.79 4.83; H4 -1.03 -0.41 4.60; H5 0.45 -0.55 3.61; C6 -1.15 -1.90 3.06; O7 -1.00 -1.60 1.80; C8 -1.99 -2.91 3.54; H9 -1.95 -3.09 4.61; C10 -2.89 -3.68 2.80; C11 -3.69 -4.71 3.55; H12 -4.09 -5.48 2.89; H13 -4.54 -4.22 4.05; H14 -3.07 -5.17 4.33; O15 -3.07 -3.50 1.53; C16 4.02 -1.21 2.22; H17 4.66 -1.01 3.08; H18 3.98 -2.24 1.87; H19 5.25 -0.92 1.10; C20 2.88 -0.44 2.07; O21 1.92 -0.83 1.20; C22 2.58 0.70 2.91; H23 3.16 0.76 3.83; C24 1.60 1.64 2.74; C25 1.22 2.57 3.85; H26 1.98 2.58 4.64; H27 0.27 2.25 4.30; H28 1.07 3.59 3.47; O29 0.88 1.79 1.60; Cu(s) -0.05 0.23 -1.52; Al(s) -2.17 0.83 -0.17; Al(s) 1.30 2.01 -0.20; Al(s) -1.54 -1.79 -0.07; Al(s) 1.84 -1.35 -0.54; Al(s) -3.60 -3.88 -0.21; Al(s) 6.18 -1.09 -0.41; H(l) -2.94 -6.84 1.71; H(l) 1.21 4.83 1.73; H(l) 6.36 0.26 2.51"}}, "notes": ["The two faces' tops are bound in unlike ways, so their difference includes a change of path.", "In RPBE the reactant lies above the free molecule at this structure, so barriers and rates from that state mean little there."], "doubts": ["Some of these results are doubtful; see the notes after them."], "notes_on_the_results": {"doubts": ["Cu(acac)2*, with the layer, moves an atom of the slab by about 0.89 Å, so it doesn't simply lie on the face as that was cut.", "In rev-vdW-DF2 1 of 7 starts of Cu(acac)2* didn't stay as they were. The lowest of those became Cu(acac)* + acac*, 0.45 eV above the given state, which may be short-lived.", "On PET-MAD 17 of 56 starts of Cu(acac)2* broke up, so it may split where it reaches the slab, as most of those starts put it in a ready hole in the layer. Its state is only the lowest that stayed whole.", "Cu(acac)2* on the clean face moves an atom of the slab by 0.89 Å, so it doesn't simply lie on the face as that was cut.", "On PET-MAD 29 of 64 starts of Cu(acac)2* on the clean face broke up, so it may split as it lands. Its state is only the lowest that stayed whole.", "The top, with the layer, moves an atom of the slab by about 1.01 Å, so it doesn't simply lie on the face as that was cut."]}, "run_times": ["a search for a fragment's layers with the learned potential PET-MAD (250 atoms): 13,438 s on 16 vCPUs (AMD EPYC).", "anneals by molecular dynamics, and relaxations with a learned potential, and not DFT (180 atoms): 145 s on one shared H100.", "relaxations with a learned potential, and not DFT (180 atoms): 3 s on one shared H100.", "rev-vdW-DF2 relaxation of a slab in our DFT code, 5 runs (180 atoms): 148 to 694 s each on 16 vCPUs (AMD EPYC, Intel Xeon).", "rev-vdW-DF2 single point on a slab in our DFT code, with a search for lower electronic states, 2 runs (180 atoms): 60 to 296 s each on 16 vCPUs (AMD EPYC).", "a search for a fragment's poses with the learned potential PET-MAD (139 atoms): 1,261 s on 16 vCPUs (AMD EPYC).", "a search for a step's saddles with the learned potential PET-MAD, 3 runs (139 to 209 atoms): 2,372 to 7,469 s each on 16 vCPUs (AMD EPYC, Intel Xeon).", "a search for a fragment's poses among spectators with the learned potential PET-MAD (209 atoms): 3,481 s on 16 vCPUs (AMD EPYC).", "rev-vdW-DF2 search for a saddle and its ends in our DFT code, with the learned potential PET-MAD choosing the steps, 3 runs (209 atoms): 1,931 to 3,867 s each on 16 vCPUs (AMD EPYC, Intel Xeon).", "r²SCAN+rVV10 single point on a slab in our DFT code, with a search for lower electronic states (180 atoms): 265 s on 16 vCPUs (AMD EPYC).", "optB88-vdW single point on a slab in our DFT code, with a search for lower electronic states (180 atoms): 120 s on 16 vCPUs (AMD EPYC).", "RPBE single point on a slab in our DFT code, with a search for lower electronic states (180 atoms): 72 s on 16 vCPUs (AMD EPYC).", "rev-vdW-DF2 single point on a slab in our DFT code, with a search for lower electronic states (209 atoms): 512 s on 32 vCPUs (Intel Xeon).", "r²SCAN+rVV10 single point on a slab in our DFT code, with a search for lower electronic states (209 atoms): 559 s on 32 vCPUs (Intel Xeon).", "optB88-vdW single point on a slab in our DFT code, with a search for lower electronic states (209 atoms): 234 s on 32 vCPUs (Intel Xeon).", "RPBE single point on a slab in our DFT code, with a search for lower electronic states (209 atoms): 89 s on 32 vCPUs (Intel Xeon).", "rev-vdW-DF2 force constants of an adsorbate by finite differences in our DFT code, 5 runs (209 atoms): 740 to 1,840 s each on 16 vCPUs (AMD EPYC, Intel Xeon)."]}